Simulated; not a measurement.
{"formula": "Cd2OS", "space_group": "I-42d", "property": "Raman spectrum", "method": {"name": "harmonic modes at Γ, from force constants, Born charges and Raman tensors by perturbation theory in r²SCAN, with Placzek's formula for a powder's areas at 532 nm and 300 K, off resonance", "program": "The DFT code, with our own scripts for the modes, their symmetries and their areas", "known_error": "In our tests on 40 insulators, half of 110 measured Raman lines were met within 1.4%, and nine in ten within 7%."}, "notes": ["Strongest means of largest area. Widths aren't calculated, and a narrow line may stand taller.", "Only a few kinds of bond are examined in naming a mode's motion, so it may also stretch others.", "The remaining notes are on the crystal's structure and ground state.", "The gap of an oxide of Zn, Cd, In or tetravalent Sn in r²SCAN is often half the real one."], "caution": "Some of these results are doubtful; see the notes after them.", "structure": {"cell": {"a": 5.477, "c": 10.806}, "sites": [["Cd", "8d", 0.1973, 0.25, 0.125], ["O", "4a", 0, 0, 0], ["S", "4b", 0, 0, 0.5]], "relaxed_in": "r²SCAN", "starting_structure": "a calculated one from the Alexandria database"}, "values": {"lines_allowed_by_symmetry": 13, "strongest_line_cm-1": null, "strongest_line_percent_of_area": null, "strongest_line_efficiency_1e-9_per_cm_per_sr": null, "total_efficiency_1e-9_per_cm_per_sr": null, "lines": [{"frequency_cm-1": 55, "symmetry": "E", "area_percent_of_strongest": null, "kinetic_energy_and_motion": "Cd 91%"}, {"frequency_cm-1": 85, "symmetry": "B1", "area_percent_of_strongest": null, "kinetic_energy_and_motion": "Cd 90%"}, {"frequency_cm-1": 88, "symmetry": "E", "area_percent_of_strongest": null, "kinetic_energy_and_motion": "Cd 93%"}, {"frequency_cm-1": 91, "symmetry": "B2", "area_percent_of_strongest": null, "kinetic_energy_and_motion": "Cd 90%"}, {"frequency_cm-1": 144, "symmetry": "A1", "area_percent_of_strongest": null, "kinetic_energy_and_motion": "Cd 100%"}, {"frequency_cm-1": 227, "symmetry": "B2", "area_percent_of_strongest": null, "kinetic_energy_and_motion": "S 79%, Cd 19%"}, {"frequency_cm-1": 245, "symmetry": "E", "area_percent_of_strongest": null, "kinetic_energy_and_motion": "S 79%, Cd 16%"}, {"frequency_cm-1": 280, "symmetry": "B1", "area_percent_of_strongest": null, "kinetic_energy_and_motion": "S 91%"}, {"frequency_cm-1": 284, "symmetry": "E", "area_percent_of_strongest": null, "kinetic_energy_and_motion": "S 91%"}, {"frequency_cm-1": 386, "symmetry": "E", "area_percent_of_strongest": null, "kinetic_energy_and_motion": "O 87%; stretches Cd–O"}, {"frequency_cm-1": 393, "symmetry": "B2", "area_percent_of_strongest": null, "kinetic_energy_and_motion": "O 88%; stretches Cd–O"}, {"frequency_cm-1": 406, "symmetry": "E", "area_percent_of_strongest": null, "kinetic_energy_and_motion": "O 96%; stretches Cd–O"}, {"frequency_cm-1": 436, "symmetry": "B1", "area_percent_of_strongest": null, "kinetic_energy_and_motion": "O 98%; stretches Cd–O"}], "optical_modes_by_where_symmetry_allows_them": {"Raman": "A1 + 3B1", "Raman and infrared": "3B2 + 6E", "neither Raman nor infrared": "2A2"}, "mean_electronic_permittivity": 6.09}, "ground_state": {"method": "r²SCAN", "program": "dft", "energy_above_hull_meV_per_atom": 72, "magnetic_order": "none"}, "notes_on_the_results": {"notes": ["In r²SCAN the least direct gap is only 0.65 eV, under our limit of 0.7 eV, below which a response of third order depends strongly on the gap, and may not be converged. So the lines' areas are unsettled, and nothing that rests on them counts as a value.", "By the unsettled areas, the line of largest area, at 144 cm⁻¹ and of symmetry A1, has an efficiency of 978 × 10⁻⁹ per cm and steradian, and 48% of the area of all the transverse lines. Together, they have 2043 × 10⁻⁹ per cm and steradian.", "In the vibration at 144 cm⁻¹, with the largest move of an atom taken as 0.1 Å, the first-order changes of length include +0.05 Å for Cd–O (2.21 Å long) and −0.07 Å for Cd–S (2.54 Å long).", "With a least direct gap of only 0.65 eV in r²SCAN, the Raman strengths are rough, and in our test a gap of 1.2 eV gave ZnO the wrong strongest line. They grow fast as a gap narrows, so any error in the gap shows in them, and a laser of 2.33 eV that is near the real gap, or above it, gives other strengths, by resonance.", "Polar modes are given at their transverse frequencies, with only the Raman area that is scattered within about 15 cm⁻¹ of those. Their longitudinal and oblique waves scatter at other frequencies, up to 447 cm⁻¹, and are left out of the lines, the total and the shares.", "A separate calculation of its harmonic spectrum, by frozen waves, found no imaginary mode at its own wavevectors."]}, "run_times": {"this_property": ["r²SCAN DFPT Γ-point phonons, permittivity and Born charges with their ground state (8 atoms, 245 k-points, further k-points of its own for the field's response): 54 s on 16 vCPUs (AMD EPYC).", "r²SCAN DFPT Raman tensors and χ⁽²⁾ with their ground state (8 atoms, 5×5×5 k-mesh, 8×8×8 k-mesh for the density and further k-points of its own for the field's response): 5.6 min on 16 vCPUs (AMD EPYC).", "Together these used 1.7 vCPU-hours."]}}